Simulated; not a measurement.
{"formula": "PdCu2Au2", "space_group": "Cmc2_1", "property": "orbital make-up of the electronic states", "method": {"name": "r²SCAN, with Löwdin's projections of the states", "program": "our DFT code", "known_error": "In our tests on 61 crystals, our DFT code and VASP agreed within 0.05 eV on a centre and 1 point on a share nine times in ten, but another choice of orbitals often changes a share by 10 to 60% of itself, and typically moves a centre by 0.1 eV, or by 0.3 for an early metal's d and 0.7 for a metal's p."}, "notes": ["Our DFT code projects the states on free atoms' orbitals, made orthogonal by Löwdin's method, and our own script averages over energy, so counts and shares are approximate.", "A shell's centre is the mean energy of the middle 80% of its filled states, over all its element's atoms, and its marks are the means around their 10% and 90% points. Its count includes its share of the bonds, so a formally empty shell has one too.", "Energies are from the Fermi level, and states are counted down to −12 eV. A shell may have gaps between its marks, so its centre is a mean and needn't be a level. Weight in a distant band can pull a mark far out, and the centre too.", "Densities of states are of both spins, and are converged to about 5%, except beside narrow peaks and in dips. Those at the Fermi level are averaged over about 0.1 eV, so beside a steep edge they take in its tail.", "These states are calculated without spin–orbit coupling, which would split Au 5d."], "caution": "Some of these results are doubtful; see the notes after them.", "structure": {"cell": {"a": 4.138, "b": 13.465, "c": 5.332}, "sites": [["Pd", "4a", 0, 0.1032, 0], ["Cu", "4a", 0, 0.1074, 0.4963], ["Cu", "4a", 0, 0.3135, 0.75], ["Au", "4a", 0, 0.2929, 0.2469], ["Au", "4a", 0, 0.5023, 0.7419]], "relaxed_in": "r²SCAN", "starting_structure": "a calculated one from the Alexandria database"}, "values": {"filled_shells": {"Pd 4d": {"electrons_per_atom": 9.5, "centre_eV": -2.39, "lower_mark_eV": -5.1, "upper_mark_eV": -1.0}, "Cu 3d": {"electrons_per_atom": 9.8, "centre_eV": -2.29, "lower_mark_eV": -4.1, "upper_mark_eV": -1.3}, "Au 5d": {"electrons_per_atom": 9.7, "centre_eV": -4.54, "lower_mark_eV": -6.1, "upper_mark_eV": -1.9}}, "states_at_the_fermi_level_per_eV_per_atom": 0.32, "mean_states_per_eV_per_atom_in_ranges_from_the_fermi_level": {"−1.5 to 0 eV": 1.16, "−0.3 to 0 eV": 0.31, "0 to 0.3 eV": 0.31, "0 to 1.5 eV": 0.27}, "shares_at_the_fermi_level_percent": {"Cu 3d": 17, "Pd 4d": 17, "Au 5d": 11, "the rest": 55}, "states_at_the_fermi_level_per_eV_per_atom_of_its_element": {"Pd 4d": 0.27, "Cu 3d": 0.13, "Au 5d": 0.092}}, "ground_state": {"method": "r²SCAN", "program": "our DFT code", "energy_above_hull_meV_per_atom": 64, "magnetic_order": "none"}, "notes_on_the_results": {"notes": ["Within 1.5 eV of the Fermi level the density of states, per eV and atom and averaged over about 0.1 eV, is highest (3.01) at −1.35 eV. Within 1.5 eV of the Fermi level it is lowest (0.24) at +0.60 eV.", "The rest of the states lies in shells that aren't named, such as most elements' outer s, or in no orbital, as between the atoms. At the Fermi level it is so large that the named shells are a poor description. Most metals' empty p shells aren't projected on, so their neighbours' counts and shares take in part of that weight."]}, "run_times": {"this_property": ["Our DFT code, r²SCAN single point with density of states (10 atoms, 567 k-points, 3,757-point k-mesh for the density of states): 66 s on 16 vCPUs (AMD EPYC)."]}}